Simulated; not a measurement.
{"formula": "CuCd2InS4", "space_group": "I-42m", "property": "effective masses", "method": {"name": "r²SCAN without spin–orbit coupling or phonons, as the bare bands' conductivity masses, averaged over each edge's carriers at 300 K", "program": "The DFT code and BoltzTraP2 26.3.1"}, "notes": ["A carrier's mass is the harmonic mean over directions.", "The distance to the next band is the least at one k-point, among the states within 0.1 eV of the edge.", "The remaining notes are on the crystal's structure and ground state.", "r²SCAN puts Cu's and Ag's filled d levels too high, so such a compound's gap is typically 0.6 to 1.1 eV too narrow, and can close."], "caution": "Some of these results are doubtful; see the notes after them.", "values": {"electron_mass_mₑ": 0.13, "electron_masses_by_direction_mₑ": {"in the ab plane": 0.13, "along c": 0.13}, "electron_density_of_states_mass_mₑ": 0.12, "effective_density_of_conduction_states_at_300_K_per_cm3": 1e+18, "conduction_bottom_at": "Γ", "distance_to_the_next_conduction_band_eV": 2.06, "hole_mass_mₑ": 1.3, "hole_masses_by_direction_mₑ": {"in the ab plane": 1.3, "along c": 1.2}, "hole_density_of_states_mass_mₑ": 1.6, "effective_density_of_valence_states_at_300_K_per_cm3": 5.3e+19, "valence_top_at": "Γ", "distance_to_the_next_valence_band_eV": 0.0}, "structure": {"cell": {"a": 5.679, "c": 11.519}, "sites": [["Cu", "2a", 0, 0, 0], ["Cd", "4d", 0, 0.5, 0.25], ["In", "2b", 0, 0, 0.5], ["S", "8i", 0.2372, 0.2372, 0.1152]], "relaxed_in": "r²SCAN", "starting_structure": "a calculated one, made by putting other elements into a structure from the Materials Project or the Crystallography Open Database and relaxing it with the learned potential PET-OMat"}, "ground_state": {"method": "r²SCAN", "program": "dft", "energy_above_hull_meV_per_atom": 11, "magnetic_order": "none"}, "notes_on_the_results": {"notes": ["The gap of these bands, 0.60 eV, is well under HSE06's with spin–orbit coupling, 1.45, so a light band's mass is probably too light."], "on_the_method": {"known_error": "These bands' gap is far from HSE06's, which our tests don't cover, and a light band's mass can then be off by a factor of two or more."}}, "run_times": {"this_property": ["r²SCAN single point with band energies, 2 runs (8 atoms, 147 k-points): 20 s (bands at 38 k-points) and 28 s (bands at 85 k-points) on 4 vCPUs (Intel Xeon).", "r²SCAN single point with band energies, 4 runs (8 atoms, 147 k-points): from 11 s to 26 s (both of those: bands at 320 k-points) on 16 vCPUs, summing to 74 s.", "BoltzTraP2, band interpolation and Boltzmann transport (8 atoms, 4 bands, 522 irreducible k-points): 17 s on 4 vCPUs (AMD EPYC).", "Together these used 24 vCPU-minutes."]}}